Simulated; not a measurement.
{"formula": "CaYCu4", "space_group": "Immm", "property": "relaxed structure and formation energy", "method": {"name": "r²SCAN", "program": "dft", "known_error": "On alloys and other crystals with few anions or none in our tests, it missed measured formation enthalpies by 0.05 eV per atom and volumes by 1.5% on average. Its competing phases and elements may have used any of our builds. Put on one zero, their energies agreed within 0.13 meV per atom in nine of ten, but about one magnetic run in fifty ended in another state."}, "notes": ["A learned potential took the relaxation's first steps, and DFT finished it. No distortion of lower symmetry was looked for, except any that an order of spins or orbitals brings, so the crystal may be unstable against one.", "The hull is built from a list of measured and predicted phases of these elements, in the same method. Most of those were relaxed by a learned potential and then loosely by DFT, which in a few left the potential's cell as it was.", "In our tests the cohesive energies of 22 transition metals missed by 0.4 eV per atom on average, and a compound carries its elements' errors in proportion.", "The states at the Fermi level are averaged over about 0.1 eV.", "The formation energy is relative to fcc Ca, hcp Y (ferromagnetic in r²SCAN, unlike the real metal; the moments lower that metal by about 40 meV per Y atom) and fcc Cu."], "structure": {"cell": {"a": 4.165, "b": 7.206, "c": 7.499}, "sites": [["Ca", "2a", 0, 0, 0], ["Y", "2c", 0.5, 0.5, 0], ["Cu", "8l", 0, 0.333, 0.2411]], "relaxed_in": "r²SCAN", "before_relaxation": {"source": "a calculated one from the Alexandria database", "space_group": "Immm", "cell": {"a": 4.194, "b": 7.396, "c": 7.406}, "sites": [["Ca", "2a", 0, 0, 0], ["Y", "2c", 0.5, 0.5, 0], ["Cu", "8l", 0, 0.3341, 0.2397]]}}, "values": {"formation_energy_eV_per_atom": -0.144, "energy_above_hull_meV_per_atom": 38, "cohesive_energy_eV_per_atom": 3.77, "band_gap_eV": 0.0, "states_at_fermi_level_per_eV_per_atom": 0.58, "unenhanced_sommerfeld_coefficient_mJ_per_K2_per_mol_of_atoms": 1.36, "density_g_per_cm3": 5.65, "volume_Å3_per_atom": 18.76, "magnetic_order": "none", "dimensions_of_bonding": 3, "is_polar": false, "nearest_neighbours_Å": {"Cu–Cu": 2.41, "Ca–Cu": 3.0, "Y–Cu": 3.01}, "neighbours": {"Ca": "12 Cu (4 at 3.00 and 8 at 3.09 Å)", "Y": "12 Cu (8 at 3.01 and 4 at 3.09 Å)", "Cu": "3 Cu at 2.41 Å, 3 Ca (1 at 3.00 and 2 at 3.09 Å) and 3 Y (2 at 3.01 and 1 at 3.09 Å)"}, "shortest_distances_of_other_pairs_Å": {"Ca–Y": 3.75}, "lowest_mixture_of_other_formulas": [{"formula": "CaCu", "space_group": "P2_1/m", "share_of_atoms": 0.333, "formation_energy_eV_per_atom": -0.108, "structure_is_from": "the Materials Project"}, {"formula": "YCu2", "space_group": "Imma", "share_of_atoms": 0.333, "formation_energy_eV_per_atom": -0.244, "structure_is_from": "the Materials Project"}, {"formula": "YCu5", "space_group": "P6/mmm", "share_of_atoms": 0.333, "formation_energy_eV_per_atom": -0.194, "structure_is_from": "the Materials Project"}], "energy_above_that_mixture_meV_per_atom": 38}, "notes_on_the_results": {"notes": ["Another structure of this formula, one built by analogy with a form of YMgCu₄, in space group F-43m, lies 52 meV per atom above the crystal.", "No lower state came from starting with parallel spins."]}, "run_times": {"relaxation_and_ground_state": ["The learned potential PET-MAD, first guess at the structure, which DFT may not use (6 atoms): 12 s on 4 vCPUs (AMD EPYC).", "r²SCAN single point, 5 runs (6 atoms): from 7 s (320 k-points, light settings) to 17 s (320 k-points, spin-polarised, light settings) on 4 vCPUs (Intel Xeon), summing to 62 s.", "r²SCAN relaxation (6 atoms, 375 k-points, 5 steps): 25 s on 4 vCPUs (Intel Xeon).", "r²SCAN relaxation (6 atoms, 768 k-points, 5 steps): 8 s on 16 vCPUs (AMD EPYC).", "r²SCAN single point with band energies (6 atoms, 384 k-points, bands at 317 k-points): 10 s on 16 vCPUs (AMD EPYC).", "Together these used 11 vCPU-minutes."]}}